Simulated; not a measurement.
{"formula": "N2O4", "space_group": "P2_1/c", "property": "phonon spectrum", "method": {"name": "harmonic phonons by finite displacements in r²SCAN+rVV10", "program": "The DFT code for the forces and phonopy 4.13 for the interpolation, with our own scripts for the force constants and sums", "known_error": "In our tests of r²SCAN on insulators without moments, the highest optical frequency at Γ, without any longitudinal shift, was typically 1.3% from the measured one (91 crystals) and the entropy at 298 K 1.2% (62), with nine in ten within about 6 and 4%, but one soft polar mode was 30% too low."}, "notes": ["The force constants are from frozen waves at 8 distinct wavevectors, on a superlattice that is at least 9 Å across.", "The LO–TO splitting is from Born charges and ε∞ found by perturbation theory with r²SCAN.", "The optical frequencies at Γ are without the shift of the longitudinal modes.", "The sums over the modes are given whether or not the crystal survives to each temperature, and leave out anharmonicity and thermal expansion.", "The low modes, which move whole molecules or free atoms against one another, weren't tested against measurement.", "An instability between the calculated wavevectors could be missed, as could a weak one to a uniform strain.", "The Debye temperature is that of a Debye spectrum with the same mean frequency, and can lie far from the usual one, which rests on the sound waves.", "The dispersion's lines are in the reciprocal axes of the conventional cell, and run from Γ up to the wave that doubles the primitive cell. A point with * is interpolated, which is least sure for the lowest branches, and can make a real mode imaginary. At ζ = 0 the longitudinal modes have their shift for that direction. On a superlattice under 10 Å across, a low mode with * can be off by half or more, as one was in our test of HfVGe. Here the interpolation may well make the lowest modes too soft.", "Wavevectors q are in the reciprocal axes of the conventional cell.", "The remaining notes are on the crystal's structure and ground state.", "In a crystal of molecules, the gap in r²SCAN+rVV10 was typically 35 to 45% narrower than by G₀W₀ in our tests."], "caution": "Some of these results are doubtful; see the notes after them.", "structure": {"cell": {"a": 5.824, "b": 4.578, "c": 6.292, "beta": 119.32}, "sites": [["N", "4e", 0.1628, 0.0058, 0.0187], ["O", "4e", 0.2031, 0.687, 0.4151], ["O", "4e", 0.2894, 0.2034, 0.142]], "relaxed_in": "r²SCAN+rVV10", "starting_structure": "a calculated one from the Materials Project"}, "values": {"has_imaginary_modes": false, "highest_frequency_cm-1": 1850, "optical_frequencies_at_gamma_cm-1": [56, 73, 75, 89, 90, 108, 112, 130, 156, 158, 159, 242, 247, 300, 304, 435, 436, 501, 503, 678, 678, 737, 739, 850, 853, 1277, 1277, 1443, 1444, 1764, 1772, 1786, 1794], "highest_longitudinal_frequency_at_gamma_cm-1": 1850, "frequencies_at_zone_boundary_cm-1": {"q = (1/2, 0, 0)": [30, 56, 61, 71, 75, 86, 99, 103, 116, 119, 123, 140, 145, 169, 233, 235, 297, 302, 432, 435, 504, 504, 678, 679, 736, 794, 847, 852, 1277, 1336, 1441, 1442, 1777, 1778, 1785, 1786], "q = (0, 1/2, 0)": [45, 45, 73, 73, 78, 78, 94, 94, 103, 103, 132, 132, 141, 141, 246, 246, 302, 302, 438, 438, 503, 503, 678, 678, 727, 727, 852, 852, 1270, 1270, 1444, 1444, 1782, 1782, 1832, 1832], "q = (0, 1/2, 1/2)": [48, 48, 63, 63, 79, 79, 92, 92, 116, 116, 121, 121, 144, 144, 246, 246, 302, 302, 436, 436, 503, 503, 678, 678, 729, 729, 851, 851, 1272, 1272, 1444, 1444, 1781, 1781, 1823, 1823], "q = (0, 0, 1/2)": [49, 49, 67, 67, 77, 77, 93, 93, 97, 97, 133, 133, 156, 156, 245, 245, 302, 302, 440, 440, 502, 502, 678, 678, 739, 739, 852, 852, 1279, 1279, 1444, 1444, 1766, 1766, 1808, 1808], "q = (1/2, 0, 1/2)": [55, 55, 64, 64, 84, 84, 88, 88, 113, 113, 134, 134, 162, 162, 234, 234, 300, 300, 434, 434, 504, 504, 679, 679, 770, 770, 849, 849, 1312, 1312, 1442, 1442, 1777, 1777, 1790, 1790], "q = (1/2, 1/2, 1/2)": [64, 64, 78, 78, 82, 82, 97, 97, 114, 114, 123, 123, 147, 147, 235, 235, 300, 300, 434, 434, 505, 505, 679, 679, 749, 749, 849, 849, 1290, 1290, 1442, 1442, 1802, 1802, 1808, 1808], "q = (1/2, 1/2, 0)": [70, 70, 83, 83, 92, 92, 95, 95, 106, 106, 121, 121, 146, 146, 235, 235, 300, 300, 435, 435, 505, 505, 679, 679, 749, 749, 849, 849, 1291, 1291, 1442, 1442, 1800, 1800, 1808, 1808]}, "dispersion_cm-1": {"(ζ, 0, 0)": {"ζ = 0": [0, 0, 0, 56, 73, 75, 89, 90, 108, 112, 130, 156, 158, 159, 242, 247, 300, 304, 435, 437, 501, 503, 678, 679, 737, 790, 850, 853, 1277, 1336, 1443, 1444, 1764, 1772, 1786, 1797], "ζ = 1/4*": [21, 35, 52, 58, 72, 84, 91, 105, 108, 111, 126, 146, 154, 166, 239, 240, 301, 301, 434, 436, 503, 503, 678, 679, 736, 792, 848, 852, 1277, 1336, 1443, 1443, 1769, 1774, 1786, 1793], "ζ = 1/2": [30, 56, 61, 71, 75, 86, 99, 103, 116, 119, 123, 140, 145, 169, 233, 235, 297, 302, 432, 435, 504, 504, 678, 679, 736, 794, 847, 852, 1277, 1336, 1441, 1442, 1777, 1778, 1785, 1786]}, "(0, ζ, 0)": {"ζ = 0": [0, 0, 0, 56, 73, 75, 89, 90, 108, 112, 130, 156, 158, 159, 243, 247, 300, 304, 436, 441, 501, 503, 678, 679, 737, 739, 850, 853, 1277, 1277, 1443, 1444, 1764, 1772, 1794, 1850], "ζ = 1/4*": [18, 45, 51, 64, 71, 81, 85, 90, 105, 108, 127, 148, 150, 152, 244, 247, 301, 304, 437, 440, 502, 503, 678, 678, 732, 733, 850, 852, 1274, 1274, 1444, 1444, 1772, 1778, 1808, 1846], "ζ = 1/2": [45, 45, 73, 73, 78, 78, 94, 94, 103, 103, 132, 132, 141, 141, 246, 246, 302, 302, 438, 438, 503, 503, 678, 678, 727, 727, 852, 852, 1270, 1270, 1444, 1444, 1782, 1782, 1832, 1832]}, "(0, 0, ζ)": {"ζ = 0": [0, 0, 0, 56, 73, 75, 89, 90, 108, 114, 130, 156, 158, 159, 242, 248, 300, 304, 435, 445, 501, 503, 678, 679, 737, 740, 850, 853, 1277, 1278, 1443, 1444, 1764, 1772, 1786, 1829], "ζ = 1/4*": [27, 39, 49, 59, 72, 75, 86, 91, 104, 118, 122, 148, 157, 158, 243, 247, 301, 304, 437, 444, 501, 503, 678, 678, 738, 740, 851, 853, 1278, 1278, 1443, 1444, 1764, 1770, 1792, 1823], "ζ = 1/2": [49, 49, 67, 67, 77, 77, 93, 93, 97, 97, 133, 133, 156, 156, 245, 245, 302, 302, 440, 440, 502, 502, 678, 678, 739, 739, 852, 852, 1279, 1279, 1444, 1444, 1766, 1766, 1808, 1808]}}, "density_of_states": {"bin_width_cm-1": 100, "percent_of_modes": [22, 17, 7, 4, 6, 6, 6, 6, 6, 0, 0, 0, 5, 1, 6, 0, 0, 7, 4]}, "mean_frequency_cm-1": 598, "mean_frequency_by_element_cm-1": {"N": 858, "O": 468}, "debye_temperature_of_the_mean_frequency_K": 1147, "widest_gap_cm-1": 417, "branch_groups": [{"branches": 14, "range_cm-1": [0, 169], "kinetic_energy_percent": {"O": 84, "N": 16}}, {"branches": 2, "range_cm-1": [232, 248], "kinetic_energy_percent": {"O": 97}}, {"branches": 2, "range_cm-1": [297, 305], "kinetic_energy_percent": {"O": 78, "N": 22}}, {"branches": 2, "range_cm-1": [432, 445], "kinetic_energy_percent": {"N": 71, "O": 29}}, {"branches": 2, "range_cm-1": [501, 506], "kinetic_energy_percent": {"O": 80, "N": 20}}, {"branches": 2, "range_cm-1": [678, 679], "kinetic_energy_percent": {"N": 84, "O": 16}}, {"branches": 2, "range_cm-1": [727, 796], "kinetic_energy_percent": {"O": 55, "N": 45}}, {"branches": 2, "range_cm-1": [846, 853], "kinetic_energy_percent": {"O": 60, "N": 40}}, {"branches": 2, "range_cm-1": [1270, 1347], "kinetic_energy_percent": {"O": 76, "N": 24}}, {"branches": 2, "range_cm-1": [1441, 1445], "kinetic_energy_percent": {"O": 61, "N": 39}}, {"branches": 4, "range_cm-1": [1764, 1850], "kinetic_energy_percent": {"N": 68, "O": 32}}], "zero_point_energy_meV_per_atom": 111.2, "vibrational_free_energy_meV_per_atom": {"50 K": 111, "100 K": 108, "200 K": 95, "298 K": 75, "600 K": -14, "1000 K": -179}, "vibrational_entropy_J_per_K_mol_atoms": {"50 K": 3.3, "100 K": 8.4, "200 K": 16.1, "298 K": 21.8, "600 K": 34.1, "1000 K": 45.0}, "isochoric_heat_capacity_J_per_K_mol_atoms": {"50 K": 5.4, "100 K": 9.2, "200 K": 13.0, "298 K": 15.5, "600 K": 19.9, "1000 K": 22.5}, "isochoric_specific_heat_at_298_K_J_per_g_K": 1.01, "mean_on_site_force_constant_N_per_m": {"N": 929, "O": 459}, "rms_displacement_along_one_axis_at_298_K_Å": null, "rms_displacement_along_one_axis_at_0_K_Å": {"N": 0.069, "O": 0.085}, "rms_displacement_by_axis_at_298_K_Å": null}, "measured": ["Measured on NO2 (Im-3): highest zone-centre phonon 1724 cm⁻¹ (Raman)."], "ground_state": {"method": "r²SCAN+rVV10", "program": "dft", "energy_above_hull_meV_per_atom": 0, "magnetic_order": "none"}, "notes_on_the_results": {"notes": ["The zone's boundary is listed only where a wave doubles the cell. The softest mode there has 70% of its kinetic energy on O and 30% on N, and moves the atoms mostly along b.", "In the interpolation, a few waves near zero frequency give 27% of the atoms' mass-weighted mean square displacement when warm. So the displacements at 298 K are unsettled and may be far off, and those at 0 K and the sums at 50 to 200 K are less sure than the rest.", "The displacements at 0 K are rough, since they rest on long waves that slide layers, chains or molecules past one another."]}, "run_times": {"this_property": ["r²SCAN+rVV10 single point (12 atoms, 128 k-points): 10 s on 4 vCPUs (Intel Xeon).", "r²SCAN+rVV10 single point, 82 runs: from 5 s (12 atoms, 128 k-points) to 20 s (24 atoms, 64 k-points) on 16 vCPUs, summing to 13 min.", "r²SCAN DFPT permittivity and Born charges with their ground state (12 atoms, 64 k-points, further k-points of its own for the field's response): 12 s on 16 vCPUs (AMD EPYC).", "phonopy, phonon spectrum and thermal properties from given force constants (12 atoms): 8 s on 4 vCPUs (Intel Xeon).", "phonopy, phonon density of states from given force constants (12 atoms): 4 s on 4 vCPUs (Intel Xeon).", "phonopy, phonon dispersion from given force constants (12 atoms): 2 s on 4 vCPUs (Intel Xeon).", "Together these used 3.6 vCPU-hours."]}}